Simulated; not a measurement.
{"defect": "In in place of Si", "passivant": "H", "place": "3.5 Å into the Si₀.₇₅Ge₀.₂₅ from interface 1, strained Si₀.₇₅Ge₀.₂₅(001) under SiO₂", "stack": "SiO₂ on strained Si₀.₇₅Ge₀.₂₅(001)", "series": ["H beside an impurity on one Si site of Si₀.₇₅Ge₀.₂₅ (at Si88) in a stack of SiO₂ on strained Si₀.₇₅Ge₀.₂₅(001), by the impurity"], "model": "The clean cell has 208 atoms and is 10.9 × 10.9 Å in the plane. It repeats 18 Å of Si₀.₇₅Ge₀.₂₅ and 12 Å of amorphous SiO₂, with no vacuum. In the plane the Si₀.₇₅Ge₀.₂₅ has r²SCAN's lattice constant of Si (a = 5.444 Å). The alloy is ordered, but its atoms that bond to the film's anions are all Si, and so are those that bear H. Its band edges are those of a 16-atom cell of another order, which in r²SCAN lay within 0.06 eV (about 10% of the gap) of the mean of six random 64-atom ones. The film is one small, fully bonded network of about 2.2 g/cm³, which stands in for the glass. The channel's atoms with one, two and three bonds to O number 2, 5 and 2 at interface 1, and 2, 5 and 0 at interface 2. The cell has the bonds of a model of SiO₂ on Si(001). That is one of 48 networks that were annealed by switching bonds under a model of springs, with six H atoms on chosen sorts of site. The learned potential PET-MAD relaxed the lowest, and r²SCAN chose among eight for a low energy, a clean gap, a small field in the channel and a usual density. The cell was aged until 47 anneals and pushes with PET-MAD proposed nothing that r²SCAN put 0.01 eV lower. r²SCAN then relaxed its atoms and its period. A real interface has many local structures, and this is only one. The disorder of so small a cell leaves a built-in field of about 0.5 V/nm in the film, in HSE06, which shifts its levels with depth. The alloy's order has two planes of pure Si and two of half Ge in turn, which a trend with depth will follow. The three planes beside interface 2 have no Ge.", "method": "Plane-wave PAW DFT in our DFT code, with waves that fade out about a cutoff of 510 eV and end at 561, the one k-point (¼, ¼, ¼) and 0.01 eV of Gaussian smearing. The meta-GGA r²SCAN and the screened hybrid HSE06 each relaxed all the atoms, at a fixed lattice. The learned potential PET-MAD, which knows no charge, relaxed 46 starts of the bare defect and 76 with the passivant, and proposed their forms. Rough neutral single points, and then the relaxed states' orbitals, suggested which charges could be stable with the Fermi level between about -0.2 and 1.2 eV on HSE06's scale below. No charge past ±4 was tried, nor past ±2 in a cell that differs from the clean one only by an O atom or an added H. r²SCAN relaxed the likeliest forms, and any that were built by rule, with the charge +1, 0 or −1 when bare and +2, +1, 0, −1 or −2 with the passivant. In each charge that the bare defect or the passivated one held, it also relaxed any new form among the lowest two that another learned potential found from those forms and 32 or more distortions. For the bare and the passivated defect that search had two rounds, whose starts and forms are counted together, repeats included. The second had more and other distortions, and handed up to twice as many forms to r²SCAN. HSE06 relaxed the lowest of them, and further starts. Each charge's lowest state was then solved again with a free spin and a search for lower electronic states. A charge counts only if it stays at the defect, and its periodic images are removed by this study's own solution of Komsa and Pasquarello's model for layered dielectrics. The single points are only of the charges that HSE06 holds. So small a cell can't show a shallow level. A layer's band edges are calculated apart, in the same functional on a k-mesh, and lined up by the potential at its inner atoms. They are the bulk material's, and lack a thin layer's confinement, though a monolayer's are those of the lone sheet. A crystal's have r²SCAN's shift from spin–orbit coupling, which nothing else has, and a glass's lie in the tails of its bands. No energy has vibrations or temperature.", "known_errors": "Against 10 measured activation energies of H₂'s reaction with dangling bonds and of the H's loss, with zero-point terms, HSE06 was 0.35 eV off on average (16% of their size). That missed our marks, but beat predicting no change between like cases. The others' mean misses were: HISS 0.36 eV (17%), r²SCAN 0.39 eV (18%). At the Si and Ge of a channel, its barriers counted from H₂ in the gas were on average 0.33 eV too low (21%), and its energies to free an H atom 0.48 eV too high (18%). Some of the measured barriers count from H₂ dissolved in the oxide, which could move that first error by 0.1 eV (6%) either way. Those are all in Si, SiGe, SiC or SiO₂, and no other material's, passivant's or step's energy was checked. r²SCAN's anharmonic X–H stretches were on average 2.6% from 12 measured ones, some of them on free surfaces. That failed our check, as it did no better between like cases than predicting no change. Against 10 measured levels of dangling bonds at Si and SiC under SiO₂, HSE06 was 0.58 eV off on average (28% of the gap). That failed our check, as it did no better between like cases than predicting no change. On Si its +1/0 levels were on average 0.31 eV too low (28%), and its 0/−1 levels 0.13 eV too high (12%). On SiC those of a C adatom over a second-layer C, which may not be the measured centre, were 2.01 eV too high (62%). Against 46 measured levels of main-group defects in bulk crystals, placed in the middle of such stacks' channels, HSE06 gave a value for 43, and was 0.13 eV off on average (7% of the gap). That missed our marks, but beat predicting no change between like cases. Against 24 measured levels of transition metals placed likewise, HSE06 was 0.18 eV off on average (13% of the gap). That passed our check. Against 9 measured levels in insulators, which are less surely assigned, HSE06 gave a value for 7, and was 0.54 eV off on average (8% of the insulator's calculated gap), mostly too low. That missed our marks, but beat predicting no change between like cases. Against 36 measured valence offsets at insulators, HSE06 was 0.73 eV off on average (36% of their size), mostly too low. That missed our marks, but beat predicting no change between like cases. HSE06's isotropic hyperfine couplings were a median of 22% from 9 measured ones. That missed our marks, but beat predicting no change between like cases. A 4×4 k-mesh moved r²SCAN's formation energies of seven defects by up to 0.03 eV (about 1%) in a stack on Si that is 12 Å wide, and a Si vacancy's by 0.18 eV (about 5%) in one of 11 Å. The search for forms had one round unless the method says two, and it can miss a lower one, above all in a glass. After one round, a harder search put some charge over 0.1 eV lower in r²SCAN in 18 of 70 random defects, by 0.55 eV on average (19% of those formation energies) and up to 1.3. After two, a third round did so in 8 of 50 others, by 0.47 eV on average (23% of those formation energies) and up to 1.0. A state with fewer than two unpaired electrons had our DFT code's light search for lower electronic states, and its standard one lowered none of 180 such states. In 139 defects, VASP's r²SCAN levels on the same structures differed by 0.02 eV on average (0.8% of the first layer's HSE06 gap). In 73 cases drawn at random, a wider search from another seed found a passivated form over 0.1 eV lower in r²SCAN for 21, by up to 3.44 eV (74% of its binding energy). In 69 cases, VASP's r²SCAN binding energy on the same structures differed by 0.03 eV on average (0.5%).", "notes": ["The lone interstitial: In HSE06's charge +1 it brings the new bonds Si55–H209 and Ge61–H209. In HSE06's charge −1 it brings the new bond Si64–H209.", "Bare: In HSE06's charge 0 the unpaired carrier is diffuse, with 55% of its spin near the defect and at most 14% on any atom, and the level 0/−1 lies near or past a band edge. So that may be a shallow state which this small cell confines, and whose depth it can't give.", "Bare: At a level outside the gap of Si₀.₇₅Ge₀.₂₅, one of the two charges would in time give its carrier to those bands. It stays at the defect here, since this thin cell's gap is wider or its own atoms hold it.", "With the passivant: None of the other charges that were tried gave HSE06 a deep level in that range. This cell can't show a shallow level."], "conventions": "Edges, levels and orbitals count from each functional's own valence edge of Si₀.₇₅Ge₀.₂₅, where that layer comes nearest to the bare defect, though a lone interstitial inside that layer counts from the edge at its own place. A built-in field makes that edge vary with depth, which moves any energy that changes the charge. A binding energy is what it takes to remove the passivant, and a reaction energy is negative where passivation gives energy off. An energy at an edge or at mid-gap has the Fermi level there in Si₀.₇₅Ge₀.₂₅, and each defect in its lowest held charge. Atoms keep their numbers in the clean stack, added ones follow those, and z runs across the layers. Each near atom is at its periodic image nearest the defect, so a bond may cross the cell's edge. An IAO charge is an atom's charge in our DFT code's intrinsic atomic orbitals.", "band_edges_eV": {"HSE06": {"Si₀.₇₅Ge₀.₂₅": {"valence": 0.0, "conduction": 0.91}, "amorphous SiO₂": {"valence": -3.73, "conduction": 3.74}}, "HISS": {"Si₀.₇₅Ge₀.₂₅": {"valence": 0.0, "conduction": 1.17}, "amorphous SiO₂": {"valence": -4.26, "conduction": 4.29}}, "TASK": {"Si₀.₇₅Ge₀.₂₅": {"valence": 0.0, "conduction": 0.84}, "amorphous SiO₂": {"valence": -3.55, "conduction": 4.94}}, "r²SCAN": {"Si₀.₇₅Ge₀.₂₅": {"valence": 0.0, "conduction": 0.57}, "amorphous SiO₂": {"valence": -3.13, "conduction": 3.23}}, "G₀W₀ from HSE06, in the bulk crystal, on HSE06's scale, with no like correction to the defect's levels": {"known_error": "G₀W₀'s edges aren't shown to be better than the hybrids'. It has no vertex terms or vibrations, its gap of Si is 1.41 eV, or 26% over the 1.12 measured at room temperature, and a start from r²SCAN made seven crystals' gaps 6 to 15% narrower.", "Si₀.₇₅Ge₀.₂₅": {"valence": -0.55, "conduction": 0.63}}}, "binding_energy_eV": {"against a free H atom": {"with both in charge 0": {"HSE06": 2.29, "HISS": 2.47}, "at the valence edge": {"HSE06": 2.25, "HISS": 2.47, "r²SCAN": 2.11}, "at mid-gap": {"HSE06": 1.79, "HISS": 1.9, "r²SCAN": 1.82}, "at the conduction edge": {"HSE06": 1.33, "HISS": 1.31, "r²SCAN": 1.54}}, "against interstitial H, as found at one place 8.3 Å into the Si₀.₇₅Ge₀.₂₅": {"at the valence edge, where HSE06 gives that the charge +1": {"HSE06": 1.09, "r²SCAN": 1.06}, "at mid-gap, where HSE06 gives that the charge −1": {"HSE06": 1.09, "r²SCAN": 0.98}, "at the conduction edge, where HSE06 gives that the charge −1": {"HSE06": 0.17, "r²SCAN": 0.41}}}, "reaction_energy_at_mid-gap_eV": {"exchanging atoms with H₂ molecules": {"HSE06": 0.47, "HISS": 0.36, "r²SCAN": 0.51}}, "effect on the gap of Si₀.₇₅Ge₀.₂₅": {"bare, it has the charge −1 across the gap, as a fixed charge or an ionised acceptor; with the passivant, it is neutral across the gap": ["HSE06", "r²SCAN"], "bare, it has a level in the gap that may be shallow, as in HSE06 its carrier is diffuse; with the passivant, it is neutral across the gap": ["HISS"]}, "lowest_held_charges_as_the_Fermi_level_rises_through_that_gap": {"bare": {"HSE06": ["−1"], "HISS": ["0", "−1"], "TASK": ["−1"], "r²SCAN": ["−1"]}, "passivated": {"HSE06": ["0"], "HISS": ["0"], "r²SCAN": ["0"]}}, "charge_transition_levels_eV": {"bare": {"0/−1": {"HSE06": -0.05, "HISS": 0.01}}, "passivated": "No deep level was found."}, "agreement_of_the_functionals": {"spread_of_the_binding_energy_at_mid-gap": "0.11 eV, or 6% of HSE06's binding energy", "all_give_the_reaction_with_the_elements_one_sign": true, "all_give_one_effect_on_the_gap": false}, "bare_at_mid-gap_in_HSE06": [{"charge": "−1", "net_spin_moment_mu_B": 0, "atoms": [{"atom": "In209", "bonds_angstrom": {"Si96": 2.514, "Si80": 2.527, "Si75": 2.532, "Ge91": 2.541}, "bond_angles_degrees": [101.7, 108.2, 110.4, 110.5, 111.2, 114.2], "iao_charge": -0.07}], "new_bonds_angstrom": {"Si75–In209": 2.53, "Si80–In209": 2.53, "Ge91–In209": 2.54, "Si96–In209": 2.51}, "largest_move_of_a_host_atom_angstrom": {"within 5 Å": 0.18, "beyond": 0.16}, "included_correction_for_periodic_images_eV": 0.05}], "passivated_in_HSE06": [{"charge": "0", "net_spin_moment_mu_B": 0, "atoms": [{"atom": "In209", "bonds_angstrom": {"H210": 1.957, "Si75": 2.488, "Si80": 2.492, "Ge91": 2.524}, "bond_angles_degrees": [84.3, 104.8, 112.3, 115.3, 116.4, 119.7], "iao_charge": 0.15}, {"atom": "H210", "bonds_angstrom": {"Si96": 1.5, "In209": 1.957}, "bond_angles_degrees": [138.7], "iao_charge": -0.1}], "new_bonds_angstrom": {"Si75–In209": 2.49, "Si80–In209": 2.49, "Ge91–In209": 2.52, "Si96–H210": 1.5, "In209–H210": 1.96}, "largest_move_of_a_host_atom_angstrom": {"within 5 Å": 0.44, "beyond": 0.25}, "included_correction_for_periodic_images_eV": 0.0, "near_atoms_angstrom": {"H210": [-0.48, 0.36, 0.77], "In209": [0.48, -0.36, -0.77], "Si96": [-1.44, 1.47, 1.09], "Ge91": [1.78, -1.66, 0.96], "Si80": [-1.22, -1.63, -2.07], "Si75": [1.65, 1.34, -2.17], "Si104": [-0.03, 2.89, 2.17], "Si87": [-2.56, 2.59, -0.62], "Si85": [-2.46, -2.82, -0.51], "Ge103": [-2.68, 0.23, 2.65], "Si83": [2.93, 2.53, -0.7], "Ge95": [-3.65, -1.2, 0.83], "O196": [0.6, 2.07, 3.44], "Si89": [1.46, 3.79, 0.58], "O191": [0.13, -0.46, 4.19], "Si81": [3.07, -2.92, -0.57], "Si131": [1.21, 0.76, 4.18], "Si70": [0.22, -2.93, -3.36], "Ge67": [3.04, -0.13, -3.39]}}], "hydrogen's_vibrations_in_r²SCAN": {"charge": "0", "harmonic_modes_of_its_H_with_all_other_atoms_held_per_cm": [392, 756, 2142], "their_zero_point_energy_eV": {"H": 0.204, "D": 0.144}}, "higher_forms_with_the_passivant": {"charge 0": {"HSE06": [{"eV_higher": 0.15, "net_spin_moment_mu_B": 0, "new_bonds_angstrom": {"Si75–In209": 2.5, "Si80–In209": 2.49, "Ge91–H210": 1.57, "Si96–In209": 2.52, "In209–H210": 1.97}}], "r²SCAN": [{"eV_higher": 0.15, "net_spin_moment_mu_B": 0, "new_bonds_angstrom": {"Si75–In209": 2.5, "Si80–In209": 2.5, "Ge91–H210": 1.56, "Si96–In209": 2.52, "In209–H210": 1.97}}, {"eV_higher": 0.28, "net_spin_moment_mu_B": 0, "new_bonds_angstrom": {"Si75–In209": 2.51, "Si80–In209": 2.49, "Si89–Si96": 2.35, "Ge91–In209": 2.53, "Si96–H210": 1.52, "Ge103–Si104": 2.46, "In209–H210": 1.99}, "broken_bonds_angstrom": {"Si89–Si104": 3.59, "Si96–Ge103": 3.67}}, {"eV_higher": 0.54, "net_spin_moment_mu_B": 0, "new_bonds_angstrom": {"Si75–In209": 2.54, "Si80–In209": 2.53, "Ge91–In209": 2.54, "Ge95–H210": 1.8, "Si96–In209": 2.52, "Ge103–H210": 1.64}, "broken_bonds_angstrom": {"Ge95–Ge103": 3.29}}, {"eV_higher": 0.69, "net_spin_moment_mu_B": 0, "new_bonds_angstrom": {"Si75–In209": 2.54, "Si80–In209": 2.53, "Si85–H210": 1.66, "Ge91–In209": 2.55, "Si94–H210": 1.59, "Si96–In209": 2.5}, "broken_bonds_angstrom": {"Si85–Si94": 3.15}}]}}, "charges_tried_and_not_held_with_the_passivant": {"r²SCAN": {"+2": "a hole lay in the stack's own filled states, wholly or in part", "+1": "a hole lay in the stack's own filled states, wholly or in part"}}, "run_times": ["r²SCAN relaxation in our DFT code, 25 runs (208 to 209 atoms): 37 to 507 s each on 16 vCPUs (AMD EPYC, AMD EPYC 9755, AMD EPYC 9R45, Intel Xeon, Intel Xeon 6975P-C, Intel Xeon Platinum 8488C).", "search of the defect's forms with the learned potential PET-MAD, 6 runs (208 to 209 atoms): 118 to 387 s each on 16 vCPUs (AMD EPYC, Intel Xeon).", "r²SCAN single point with a search for lower states in our DFT code, 4 runs (208 to 209 atoms): 89 to 239 s each on 16 vCPUs (AMD EPYC, AMD EPYC 9R45, Intel Xeon 6975P-C).", "r²SCAN rough single points on the proposed forms in our DFT code, 16 runs (208 to 209 atoms): 28 to 177 s each on 16 vCPUs (AMD EPYC, AMD EPYC 9755, Intel Xeon, Intel Xeon 6975P-C).", "r²SCAN relaxation in our DFT code, 41 runs (208 to 209 atoms): 11 to 28 s each on one H100.", "relaxations with a learned potential, and not DFT, 14 runs (208 to 209 atoms): 5 to 11 s each on one shared H100.", "r²SCAN single point with a search for lower states in our DFT code, 4 runs (208 to 209 atoms): 11 to 18 s each on one H100.", "HSE06 relaxation in our DFT code, 8 runs (208 to 209 atoms): 219 to 1,357 s each on 16 vCPUs (AMD EPYC, AMD EPYC 9755, AMD EPYC 9R45, Intel Xeon, Intel Xeon 6975P-C).", "HSE06 single point with a search for lower states in our DFT code, 4 runs (208 to 209 atoms): 33 to 43 s each on one H100.", "HSE06 relaxation in our DFT code, 8 runs (208 to 209 atoms): 15 to 27 s each on one H100.", "HISS single point with a search for lower states in our DFT code, 3 runs (208 to 209 atoms): 44 to 61 s each on one H100.", "HISS single point with a search for lower states in our DFT code (208 atoms): 58 s on one H200.", "TASK single point with a search for lower states in our DFT code, 2 runs (208 atoms): 15 to 17 s each on one H100.", "TASK single point with a search for lower states in our DFT code (208 atoms): 91 s on 16 vCPUs (AMD EPYC).", "r²SCAN displacements of hydrogen in our DFT code (209 atoms): 187 s on 16 vCPUs (Intel Xeon 6975P-C).", "HSE06 single point with a search for lower states in our DFT code, 3 runs (209 atoms): 539 to 1,024 s each on 32 vCPUs (AMD EPYC 9755, Intel Xeon)."]}